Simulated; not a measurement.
{"formula": "Pd2Pt5Sb", "space_group": "Pbam", "property": "relaxed structure and formation energy", "method": {"name": "r²SCAN", "program": "our DFT code", "known_error": "On alloys and other crystals with few anions or none in our tests, it missed measured formation enthalpies by 0.05 eV per atom and volumes by 1.5% on average. Its competing phases and elements may have used any of our builds. Put on one zero, their energies agreed within 0.13 meV per atom in nine of ten, but about one magnetic run in fifty ended in another state."}, "notes": ["A learned potential took the relaxation's first steps, and DFT finished it. No distortion of lower symmetry was looked for, except any that an order of spins or orbitals brings, so the crystal may be unstable against one.", "The values with spin–orbit coupling rest on a further run, with no atom moved. All the others leave it out. In our tests on six compounds, our DFT code and VASP differed by 0.01 eV per atom on average in the coupling's effect on the formation energy.", "The hull is built from a list of measured and predicted phases of these elements, in the same method. Most of those were relaxed by a learned potential and then loosely by DFT, which in a few left the potential's cell as it was.", "In our tests the cohesive energies of 22 transition metals missed by 0.4 eV per atom on average, and a compound carries its elements' errors in proportion.", "The states at the Fermi level are averaged over about 0.1 eV.", "A label such as Pt1 counts that element's sites, in the structure's order.", "The formation energy is relative to fcc Pd (ferromagnetic in r²SCAN, unlike the real metal; the moments lower that metal by about 10 meV per Pd atom), fcc Pt and rhombohedral Sb.", "Our list of phases has no other structure of this formula, so none was compared."], "structure": {"cell": {"a": 5.617, "b": 11.204, "c": 4.004}, "sites": [["Pd", "4g", 0.2382, 0.3775, 0], ["Pt", "2b", 0, 0, 0.5], ["Pt", "4g", 0.2359, 0.1281, 0], ["Pt", "4h", 0.0127, 0.7481, 0.5], ["Sb", "2d", 0, 0.5, 0.5]], "relaxed_in": "r²SCAN", "before_relaxation": {"source": "a calculated one from the Alexandria database", "space_group": "Pbam", "cell": {"a": 5.689, "b": 11.192, "c": 4.055}, "sites": [["Pd", "4g", 0.2384, 0.3778, 0], ["Pt", "2b", 0, 0, 0.5], ["Pt", "4g", 0.2348, 0.1284, 0], ["Pt", "4h", 0.0128, 0.7481, 0.5], ["Sb", "2d", 0, 0.5, 0.5]]}}, "values": {"formation_energy_eV_per_atom": -0.148, "energy_above_hull_meV_per_atom": 39, "cohesive_energy_eV_per_atom": 5.04, "band_gap_eV": 0.0, "states_at_fermi_level_per_eV_per_atom": 0.78, "unenhanced_sommerfeld_coefficient_mJ_per_K2_per_mol_of_atoms": 1.83, "density_g_per_cm3": 17.27, "volume_Å3_per_atom": 15.75, "magnetic_order": "none", "formation_energy_with_spin_orbit_eV_per_atom": -0.131, "band_gap_with_spin_orbit_eV": 0.0, "states_at_fermi_level_with_spin_orbit_per_eV_per_atom": 0.76, "dimensions_of_bonding": 3, "is_polar": false, "nearest_neighbours_Å": {"Pd–Sb": 2.77, "Pt–Sb": 2.78, "Pt–Pt": 2.79}, "neighbours": {"Pd": "2 Sb at 2.77 Å and 10 Pt at 2.80 to 2.84 Å [cuboctahedron]", "Pt1": "6 Pt (4 at 2.80 and 2 at 2.82 Å), 2 Sb at 2.81 Å and 4 Pd at 2.84 Å [cuboctahedron]", "Pt2": "6 Pt (2 at 2.79, 2 at 2.80 and 2 at 2.81 Å), 4 Pd (2 at 2.80, 1 at 2.81 and 1 at 2.82 Å) and 2 Sb at 2.88 Å [cuboctahedron]", "Pt3": "1 Sb at 2.78 Å, 7 Pt (2 at 2.79, 4 at 2.81 and 1 at 2.82 Å) and 4 Pd (2 at 2.82 and 2 at 2.84 Å) [cuboctahedron]", "Sb": "4 Pd at 2.77 Å and 8 Pt (2 at 2.78, 2 at 2.81 and 4 at 2.88 Å) [cuboctahedron]"}, "shortest_distances_of_other_pairs_Å": {"Pd–Pd": 3.83}, "lowest_mixture_of_other_formulas": [{"formula": "Pt", "share_of_atoms": 0.547}, {"formula": "Pd8Sb3", "space_group": "R-3c", "share_of_atoms": 0.344, "formation_energy_eV_per_atom": -0.45, "structure_is_from": "the Materials Project"}, {"formula": "Pt5Sb2", "space_group": "Cmcm", "share_of_atoms": 0.109, "formation_energy_eV_per_atom": -0.302, "structure_is_by_analogy": true}], "energy_above_that_mixture_meV_per_atom": 39}, "notes_on_the_results": {"notes": ["No lower state came from starting with parallel or opposed spins."]}, "run_times": {"relaxation_and_ground_state": ["The learned potential PET-MAD, first guess at the structure, which DFT may not use (16 atoms): 14 s on 4 vCPUs (Intel Xeon).", "Our DFT code, r²SCAN single point, 2 runs (16 atoms): 37 s (140 k-points, light settings) and 50 s (32 k-points, spin-polarised) on 4 vCPUs (Intel Xeon).", "Our DFT code, r²SCAN single point, 20 runs (16 atoms): from 11 s to 41 s (both of those: 140 k-points, spin-polarised, light settings) on 16 vCPUs (Intel Xeon), summing to 7.9 min.", "Our DFT code, r²SCAN relaxation, 2 runs (16 atoms): 28 s (168 k-points, 7 steps) and 60 s (378 k-points, 5 steps) on 16 vCPUs (Intel Xeon).", "Our DFT code, r²SCAN single point with band energies (16 atoms, 180 k-points, bands at 170 k-points): 43 s on 16 vCPUs (Intel Xeon).", "Our DFT code, r²SCAN single point with density of states (16 atoms, 72 k-points, 576-point k-mesh for the density of states): 22 s on 16 vCPUs (Intel Xeon).", "Our DFT code, r²SCAN+SOC single point with density of states (16 atoms, 72 k-points, 576-point k-mesh for the density of states): 97 s on 16 vCPUs (Intel Xeon).", "Together these used 3.3 vCPU-hours."]}}